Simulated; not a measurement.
{"formula": "C9H7BrO2", "space_group": "P1", "property": "refractive index and optical absorption", "method": {"name": "r²SCAN+rVV10 by independent particles, moved to HSE06's gap, without excitons, local fields, phonons or spin–orbit coupling", "program": "dft", "known_error": "In our tests on three crystals of molecules or rare-gas atoms the refractive index was 6 to 9% too high, partly because their relaxed cells are denser than the measured ones."}, "notes": ["Local fields, which are strong in a molecule or a molecular ion, would lower the index most along its bonds, and can halve the birefringence, though they hardly changed a carbonate's.", "The onsets rest on HSE06's gap, which is too narrow in such crystals, and leave out excitons, which lower a real edge and so take back much of that error, or reverse it. In our two tests, that gap lay 0.3 and 0.4 eV above the measured edge of absorption.", "Coordinates of k are in the reciprocal axes of the conventional cell.", "The remaining notes are on the crystal's structure and ground state.", "In a crystal of molecules, the gap in r²SCAN+rVV10 was typically 35 to 45% narrower than by G₀W₀ in our tests."], "structure": {"cell": {"a": 6.141, "b": 6.65, "c": 9.282, "alpha": 95.5, "beta": 93.64, "gamma": 91.13}, "sites": [["C", "1a", 0, 0, 0], ["C", "1a", 0.0005, 0.2182, 0.0445], ["C", "1a", 0.0131, 0.8507, 0.0877], ["C", "1a", 0.0443, 0.8785, 0.2499], ["C", "1a", 0.2024, 0.2198, 0.2836], ["C", "1a", 0.227, 0.0271, 0.3066], ["C", "1a", 0.2258, 0.3632, 0.6554], ["C", "1a", 0.2763, 0.566, 0.6066], ["C", "1a", 0.43, 0.262, 0.7172], ["C", "1a", 0.4799, 0.3234, 0.8785], ["C", "1a", 0.4942, 0.5422, 0.922], ["C", "1a", 0.496, 0.6613, 0.6716], ["C", "1a", 0.4964, 0.691, 0.8337], ["C", "1a", 0.6266, 0.3175, 0.6377], ["C", "1a", 0.6582, 0.5097, 0.6143], ["C", "1a", 0.7964, 0.1811, 0.2712], ["C", "1a", 0.8434, 0.9755, 0.3173], ["C", "1a", 0.9925, 0.2789, 0.2065], ["H", "1a", 0.0036, 0.6952, 0.0391], ["H", "1a", 0.0674, 0.7336, 0.2926], ["H", "1a", 0.1022, 0.3806, 0.7354], ["H", "1a", 0.1532, 0.2675, 0.5619], ["H", "1a", 0.3268, 0.3355, 0.3167], ["H", "1a", 0.3674, 0.9714, 0.3661], ["H", "1a", 0.4016, 0.0991, 0.7075], ["H", "1a", 0.4993, 0.8468, 0.8817], ["H", "1a", 0.5195, 0.8058, 0.6282], ["H", "1a", 0.6536, 0.1675, 0.1935], ["H", "1a", 0.7365, 0.199, 0.6046], ["H", "1a", 0.7501, 0.2773, 0.3657], ["H", "1a", 0.7893, 0.5649, 0.5542], ["H", "1a", 0.9763, 0.4422, 0.2171], ["O", "1a", 0.0054, 0.3459, 0.9587], ["O", "1a", 0.1628, 0.6473, 0.519], ["O", "1a", 0.5044, 0.1967, 0.9644], ["O", "1a", 0.7414, 0.8935, 0.4038], ["Br", "1a", 0.5158, 0.616, 0.1264], ["Br", "1a", 0.9824, 0.9273, 0.7954]], "relaxed_in": "r²SCAN+rVV10", "starting_structure": "a measured one from the Crystallography Open Database"}, "values": {"refractive_index_at_long_wavelengths": 1.81, "electronic_permittivity": 3.28, "refractive_index_at_589_nm": 1.86, "refractive_index_at_589_nm_by_polarisation": {"along a": 1.7, "at 45° from b": 1.79, "at 40° from c": 2.07}, "birefringence_at_long_wavelengths": 0.315, "birefringence_at_589_nm": 0.371, "abbe_number": 21, "onset_of_direct_absorption_at_1_per_μm_eV": 3.75, "onset_above_band_gap_eV": 0.13, "onset_of_direct_absorption_at_10_per_μm_eV": 3.89, "direct_absorption_at_589_nm_per_μm": 0, "efficiency_of_an_ideal_solar_cell_0.5_μm_thick_by_direct_absorption_percent": 0.4}, "ground_state": {"method": "r²SCAN+rVV10", "program": "dft", "energy_above_hull_meV_per_atom": 306, "magnetic_order": "none"}, "notes_on_the_results": {"notes": ["Every transition is moved up by 1.09 eV, which makes the least direct gap 3.70 eV, as in HSE06. The band gap in HSE06 is 3.62 eV, and without phonons nothing is absorbed between the two.", "The transition across r²SCAN+rVV10's least direct gap, at the zone-boundary point k = (0, 0.5, −0.5), is forbidden or nearly so: its Kane energy 2|p|²/m is under 0.01 eV. The first transition at that point whose mean Kane energy is 1 eV or more lies 2.19 eV higher.", "Some polarisation reaches 1 per μm at 3.73 eV, and at 3.99 eV all of them do, a spread of 0.26 eV. The first polarisation lies at 35° from c and the last at 41° from b, 89° apart.", "Up to 11 eV, the mean ε₂, smoothed by 0.1 eV, has 6 peaks, of which the lowest in energy and the most prominent are 1.8 at 4.0 eV, 1.5 at 5.0 eV, 2.4 at 6.5 eV and 2.8 at 7.7 eV."]}, "run_times": {"this_property": ["HSE06 single point with band energies (38 atoms, 30 k-points, bands at 6 k-points): 59 s on 16 vCPUs (Intel Xeon).", "r²SCAN+rVV10 single point with independent-particle optics (38 atoms, 60 k-points, 154 bands, k·p interpolation between the k-points): 54 s on 16 vCPUs (Intel Xeon).", "r²SCAN+rVV10 single point with independent-particle optics (38 atoms, 60 k-points, 1 k-point for the optics, 54 empty bands): 39 s on 16 vCPUs (Intel Xeon).", "Together these used 41 vCPU-minutes."]}}